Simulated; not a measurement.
{"formula": "BaSr2GaO4F", "space_group": "I4/mcm", "property": "surface energy and band edges", "of": {"face": "(1 1 2)", "termination": "half a plane of Ga2F2, with O at 0.26 Å beneath it as cut"}, "method": {"name": "r²SCAN on a slab, with HSE06 for the band edges that are marked so", "program": "dft", "known_error": "In our tests on ten faces, ionisation energies were on average 0.4 eV off in HSE06 and 0.8 in r²SCAN, and up to 1.1 and 1.7 too low (MgO), and seven faces' affinities 0.3 and 0.4 eV off on average, and up to 0.9 and 1.2; the surface energy is untested."}, "notes": ["The band edges are the crystal's own, and leave out the face's states in the gap.", "The cut leaves half of one plane on each side, and a face that ends in a whole plane can have very different values.", "The slab is bare and stoichiometric. A learned potential (PET-OMat) chose its cut and starting positions, from which r²SCAN relaxed it, with its middle held. A reconstruction may have been missed.", "The remaining notes are on the crystal's structure and ground state.", "The gap in r²SCAN is typically 20 to 30% too narrow, by our tests."], "caution": "Some of these results are doubtful; see the notes after them.", "structure": {"cell": {"a": 6.904, "c": 11.427}, "sites": [["Ba", "4a", 0, 0, 0.25], ["Sr", "8h", 0.1676, 0.6676, 0], ["Ga", "4b", 0, 0.5, 0.25], ["O", "16l", 0.1432, 0.6432, 0.3577], ["F", "4c", 0, 0, 0]], "relaxed_in": "r²SCAN", "starting_structure": "a calculated one from the Materials Cloud three-dimensional crystals database, as copied in the data set Massive Atomic Diversity", "slab": {"atoms": 90, "thickness_A": 18.6, "surface_cell": {"a": 7.51, "b": 9.76, "gamma": 90.0}}}, "values": {"surface_energy_J_per_m2": 0.99, "ionisation_energy_eV": 5.2, "electron_affinity_eV": 0.42, "ionisation_energy_hse06_eV": 5.9, "electron_affinity_hse06_eV": 0.16, "gap_at_face_eV": 3.49, "filled_surface_states_above_valence_top_eV": 0.27, "empty_surface_states_below_conduction_bottom_eV": 1.02, "tensile_surface_stress_averaged_over_directions_N_per_m": 0.9, "outer_atoms_move_out_from_slab_middle_A": {"F": -0.16, "Ga": -0.4}}, "ground_state": {"method": "r²SCAN", "program": "dft", "energy_above_hull_meV_per_atom": 0, "magnetic_order": "none"}, "notes_on_the_results": {"notes": ["The lowest of the face's empty states lies only 1.44 eV under the vacuum level, and so may reach well outside the face.", "The cut breaks 8.2 Sr–O (2.46 to 2.70 Å), 5.5 Ba–O (2.93 Å), 5.5 Sr–F (2.57 Å), 2.7 Ba–F (2.86 Å) and 2.7 Ga–O (1.86 Å) bonds per nm², for the two new faces together.", "Another cut of this face gives 1.04 J/m²."]}, "run_times": {"this_property": ["The learned potential PET-OMat, first guess at the structure, which DFT may not use (18 atoms): 8 s on 4 vCPUs (Intel Xeon).", "The learned potential PET-OMat, screening and relaxations of candidate slabs, 3 runs (at most 128 atoms): from 2.2 min (1 face) to 5.3 min (12 faces) on 16 vCPUs, summing to 9.8 min.", "r²SCAN relaxation in a fixed cell, 10 runs (6 k-points, cell with vacuum): from 26 s (54 atoms, 6 steps) to 93 s (108 atoms, 5 steps) on 16 vCPUs (AMD EPYC), summing to 9.0 min.", "r²SCAN single point, 14 runs: from 13 s (36 atoms, 30 k-points) to 61 s (90 atoms, 9 k-points, cell with vacuum) on 16 vCPUs (AMD EPYC), summing to 7.9 min.", "r²SCAN single point, 4 runs: from 22 s (18 atoms, 42 k-points) to 67 s (54 atoms, 4 k-points, cell with vacuum) on 4 vCPUs (AMD EPYC), summing to 3.0 min.", "r²SCAN single point with band energies, 5 runs (cell with vacuum): from 90 s (90 atoms, 6 k-points, bands at 14 k-points) to 2.7 min (108 atoms, 6 k-points, bands at 17 k-points) on 16 vCPUs (AMD EPYC), summing to 10 min.", "r²SCAN single point with band energies (18 atoms, 3×3×3 k-mesh, bands at 1 k-point): 8 s on 4 vCPUs (AMD EPYC).", "HSE06 single point with band energies (18 atoms, 3×3×3 k-mesh, bands at 1 k-point): 26 s on 16 vCPUs (AMD EPYC).", "HSE06 single point (72 atoms, 2 k-points, cell with vacuum): 11 min on 32 vCPUs (AMD EPYC).", "HSE06 single point, 4 runs (54 atoms, 4 k-points, cell with vacuum): 35 to 87 min each on 16 vCPUs (AMD EPYC), summing to 3.9 h.", "Together these used 79 vCPU-hours.", "These runs were for 5 cuts of its faces together."]}}